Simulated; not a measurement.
{"series": "N on S's site in different crystals", "what_changes": "the host, in order of its band gap", "about": "These values are gathered from the members' own records, and the series may have further members that aren't given here. A pair of members is compared in the methods that have both. The methods disagree on it if two put it in opposite orders, each by more than any stated margin, and it's otherwise too close to tell if one is within that margin. Signs are counted likewise. A percentage is null where the mean size is within the margin. Agreement between methods doesn't show that they're right.", "quantities": [{"quantity": "the donor level, at which it stops being positive, in eV below the conduction-band bottom", "methods_and_checks": ["Each member is one guest atom in a supercell at one k-point, corrected for the cell's size, and usually by a larger cell in r²SCAN, which in narrow gaps has four. With VASP its structures were searched for in PBEsol and relaxed in r²SCAN, with rVV10 where that is named. The hybrids HSE06 and DD-RSH-CAM, in our DFT code, start mainly from those and from each other's, and r²SCAN's levels are set against HSE06's band edges, so the three aren't independent. Spin–orbit coupling is left out. Where an element has several sites, members may be on different ones. A value that isn't settled is left out, and the members' own records have further doubts. On 104 measured levels r²SCAN was 14% of the gap off on average, which passed our mark. It missed on 3d metals on a site and in Ge. On 105 measured levels HSE06 was 13% of the gap off on average, which passed our mark. It missed on 3d metals on a site, on interstitials and in Ge. On 98 measured levels DD-RSH-CAM was 16% of the gap off on average, which passed our mark. It missed on 3d metals on a site, on interstitials, in Ge, on single acceptors, on interstitial hydrogen and on 3d metals. The tests of the method as it's run here weren't blind: the calculation, and our rules for which values count, were refined after results on those cases had been seen, though nothing was fitted to them. In earlier blind tests against measurement, all three passed our mark on hydrogen and missed it on single donors, and r²SCAN passed it on 3d metals and missed it on single acceptors. A level in the gap is never negative, so the tally of signs says nothing here."], "members": [{"member": "PbS (Fm-3m)", "note": "None was found in each method."}, {"member": "MoS2 (P6_3/mmc)", "note": "None was found in each method."}, {"member": "MoS2 (R3m)", "note": "None was found in each method."}, {"member": "Ge4Se3S (P-1)", "note": "None is counted, though there may be one, in each method."}, {"member": "WS2 (P6_3/mmc)", "note": "None was found in each method."}, {"member": "Ge4SeS3 (P-1)", "note": "None is counted, though there may be one, in r²SCAN+rVV10 and HSE06. It isn't settled in DD-RSH-CAM."}, {"member": "HfS2 (P-3m1)", "note": "It is (+1/−1) in DD-RSH-CAM. None is counted, though there may be one, in r²SCAN+rVV10 and HSE06. It has no larger supercell.", "DD-RSH-CAM": 1.98}, {"member": "Sb2S3 (Pnma)", "note": "It is (+3/−1) in r²SCAN+rVV10. It isn't settled in HSE06 and DD-RSH-CAM.", "r²SCAN+rVV10": 1.26}, {"member": "Zn4SeS3 (P-43m)", "note": "None was found in r²SCAN. It has no larger supercell.", "HSE06": 3.0, "DD-RSH-CAM": 3.45}, {"member": "ZnS (F-43m)", "note": "It is (+2/0) in HSE06 and DD-RSH-CAM. None is counted, though there may be one, in r²SCAN. It has no larger supercell.", "HSE06": 3.27, "DD-RSH-CAM": 3.61}], "agreement": {"margin": 0.05, "all methods": {"on_each_member's_sign": {"agree": 2, "disagree": 0}, "on_each_pair's_order": {"agree": 1, "disagree": 0}}, "HSE06 against DD-RSH-CAM": {"on_each_member's_sign": {"agree": 2, "disagree": 0}, "on_each_pair's_order": {"agree": 1, "disagree": 0}, "mean_difference": -0.395, "mean_absolute_difference_as_percent_of_the_mean_size": 11.2, "mean_absolute_difference_in_changes_between_members_as_percent_of_their_mean_size": 68.8}}}, {"quantity": "the acceptor level, at which it turns negative, in eV above the valence-band top", "methods_and_checks": ["Each member is one guest atom in a supercell at one k-point, corrected for the cell's size, and usually by a larger cell in r²SCAN, which in narrow gaps has four. With VASP its structures were searched for in PBEsol and relaxed in r²SCAN, with rVV10 where that is named. The hybrids HSE06 and DD-RSH-CAM, in our DFT code, start mainly from those and from each other's, and r²SCAN's levels are set against HSE06's band edges, so the three aren't independent. Spin–orbit coupling is left out. Where an element has several sites, members may be on different ones. A value that isn't settled is left out, and the members' own records have further doubts. On 104 measured levels r²SCAN was 14% of the gap off on average, which passed our mark. It missed on 3d metals on a site and in Ge. On 105 measured levels HSE06 was 13% of the gap off on average, which passed our mark. It missed on 3d metals on a site, on interstitials and in Ge. On 98 measured levels DD-RSH-CAM was 16% of the gap off on average, which passed our mark. It missed on 3d metals on a site, on interstitials, in Ge, on single acceptors, on interstitial hydrogen and on 3d metals. The tests of the method as it's run here weren't blind: the calculation, and our rules for which values count, were refined after results on those cases had been seen, though nothing was fitted to them. In earlier blind tests against measurement, all three passed our mark on hydrogen and missed it on single donors, and r²SCAN passed it on 3d metals and missed it on single acceptors. A level in the gap is never negative, so the tally of signs says nothing here."], "members": [{"member": "PbS (Fm-3m)", "note": "A hydrogen-like model gives it in each method.", "r²SCAN+rVV10": 0.0, "HSE06": 0.0, "DD-RSH-CAM": 0.0}, {"member": "MoS2 (P6_3/mmc)", "note": "It is probably shallower than is given in r²SCAN+rVV10. A spread carrier makes it less sure in HSE06 and DD-RSH-CAM.", "r²SCAN+rVV10": 0.11, "HSE06": 0.26, "DD-RSH-CAM": 0.31}, {"member": "MoS2 (R3m)", "note": "It is probably shallower than is given in r²SCAN+rVV10. A spread carrier makes it less sure in HSE06 and DD-RSH-CAM.", "r²SCAN+rVV10": 0.12, "HSE06": 0.26, "DD-RSH-CAM": 0.32}, {"member": "Ge4Se3S (P-1)", "note": "It rests on a trapped carrier's orbital in r²SCAN+rVV10.", "r²SCAN+rVV10": 0.17, "HSE06": 0.14, "DD-RSH-CAM": 0.17}, {"member": "WS2 (P6_3/mmc)", "note": "It is probably shallower than is given in r²SCAN+rVV10. A spread carrier makes it less sure in HSE06 and DD-RSH-CAM.", "r²SCAN+rVV10": 0.12, "HSE06": 0.24, "DD-RSH-CAM": 0.31}, {"member": "Ge4SeS3 (P-1)", "note": "It rests on a trapped carrier's orbital in r²SCAN+rVV10. It isn't settled in DD-RSH-CAM.", "r²SCAN+rVV10": 0.22, "HSE06": 0.15}, {"member": "HfS2 (P-3m1)", "note": "It is (+1/−1) in DD-RSH-CAM. A hydrogen-like model gives it in HSE06. It isn't settled in r²SCAN+rVV10. It has no larger supercell.", "HSE06": 0.03, "DD-RSH-CAM": 0.09}, {"member": "Sb2S3 (Pnma)", "note": "It is (+3/−1) in r²SCAN+rVV10. It isn't settled in HSE06 and DD-RSH-CAM.", "r²SCAN+rVV10": 0.56}, {"member": "CdS (F-43m)", "note": "It isn't settled in HSE06.", "r²SCAN": 0.67, "DD-RSH-CAM": 1.14}, {"member": "CdS (P6_3mc)", "r²SCAN+rVV10": 0.64, "HSE06": 0.59, "DD-RSH-CAM": 1.17}, {"member": "Zn4SeS3 (P-43m)", "note": "A hydrogen-like model gives it in HSE06. It has no larger supercell.", "r²SCAN": 0.29, "HSE06": 0.15, "DD-RSH-CAM": 0.6}, {"member": "ZnS (F-43m)", "note": "It isn't settled in r²SCAN. It has no larger supercell.", "HSE06": 0.28, "DD-RSH-CAM": 0.79}], "agreement": {"margin": 0.05, "all methods": {"on_each_member's_sign": {"agree": 9, "disagree": 0, "too_close_to_tell": 2}, "on_each_pair's_order": {"agree": 25, "disagree": 7, "too_close_to_tell": 11}}, "DD-RSH-CAM against HSE06": {"on_each_member's_sign": {"agree": 7, "disagree": 0, "too_close_to_tell": 2}, "on_each_pair's_order": {"agree": 25, "disagree": 3, "too_close_to_tell": 8}, "mean_difference": 0.201, "mean_absolute_difference_as_percent_of_the_mean_size": 92.8, "mean_absolute_difference_in_changes_between_members_as_percent_of_their_mean_size": 132.1}, "r²SCAN+rVV10 against HSE06": {"on_each_member's_sign": {"agree": 6, "disagree": 0, "too_close_to_tell": 1}, "on_each_pair's_order": {"agree": 11, "disagree": 4, "too_close_to_tell": 6}, "mean_difference": -0.0371, "mean_absolute_difference_as_percent_of_the_mean_size": 34.1, "mean_absolute_difference_in_changes_between_members_as_percent_of_their_mean_size": 56.1}}}, {"quantity": "formation energy from the elements at 0 K, with the Fermi level in mid-gap, in eV", "methods_and_checks": ["The guest comes from its element at 0 K, and any atom that it replaces returns to its own, so no compound limits their chemical potentials. The Fermi level is in the middle of HSE06's gap, and each method has its own lowest charge there. The elements have r²SCAN's structures and magnetic orders in each method, but for weak moments and moves worth under 0.05 eV, and any change that r²SCAN found in a larger supercell is added in each. Unless it's noted otherwise, the r²SCAN and rev-vdW-DF2 values are VASP's, shifted by our DFT code's difference from it on single points in r²SCAN. The HSE06 value comes from the same code and supercells as its levels, with no dispersion forces. The rev-vdW-DF2 value comes from single points in VASP on r²SCAN's structures and spins, at each charge within 0.5 eV of the lowest in r²SCAN. HSE06's and rev-vdW-DF2's formation energies haven't been checked against measurements."], "members": [{"member": "PbS (Fm-3m)", "r²SCAN+rVV10": 3.22, "HSE06": 3.41, "rev-vdW-DF2": 3.04}, {"member": "MoS2 (P6_3/mmc)", "r²SCAN+rVV10": 1.51, "HSE06": 1.76, "rev-vdW-DF2": 1.47}, {"member": "MoS2 (R3m)", "r²SCAN+rVV10": 1.5, "HSE06": 1.77, "rev-vdW-DF2": 1.46}, {"member": "Ge4Se3S (P-1)", "r²SCAN+rVV10": 1.49, "HSE06": 1.67, "rev-vdW-DF2": 1.6}, {"member": "WS2 (P6_3/mmc)", "r²SCAN+rVV10": 1.18, "HSE06": 1.35, "rev-vdW-DF2": 1.17}, {"member": "Ge4SeS3 (P-1)", "r²SCAN+rVV10": 1.43, "HSE06": 1.62, "rev-vdW-DF2": 1.55}, {"member": "HfS2 (P-3m1)", "note": "It has no larger supercell.", "r²SCAN+rVV10": 1.08, "HSE06": 1.25, "rev-vdW-DF2": 1.03}, {"member": "Sb2S3 (Pnma)", "r²SCAN+rVV10": 1.96, "rev-vdW-DF2": 1.99}, {"member": "CdS (F-43m)", "r²SCAN": 3.85, "rev-vdW-DF2": 3.47}, {"member": "CdS (P6_3mc)", "r²SCAN+rVV10": 3.64, "rev-vdW-DF2": 3.31}, {"member": "Zn4SeS3 (P-43m)", "note": "It has no larger supercell.", "r²SCAN": 2.58, "HSE06": 2.73, "rev-vdW-DF2": 2.2}, {"member": "ZnS (F-43m)", "note": "It has no larger supercell.", "r²SCAN": 2.57, "HSE06": 2.71, "rev-vdW-DF2": 2.21}], "agreement": {"margin": 0.1, "all methods": {"on_each_member's_sign": {"agree": 12, "disagree": 0}, "on_each_pair's_order": {"agree": 45, "disagree": 0, "too_close_to_tell": 8}}, "r²SCAN+rVV10 against rev-vdW-DF2": {"on_each_member's_sign": {"agree": 9, "disagree": 0}, "on_each_pair's_order": {"agree": 29, "disagree": 0, "too_close_to_tell": 7}, "mean_difference": 0.0433, "mean_absolute_difference_as_percent_of_the_mean_size": 5.5, "mean_absolute_difference_in_changes_between_members_as_percent_of_their_mean_size": 18.0}, "HSE06 against rev-vdW-DF2": {"on_each_member's_sign": {"agree": 9, "disagree": 0}, "on_each_pair's_order": {"agree": 28, "disagree": 0, "too_close_to_tell": 8}, "mean_difference": 0.282, "mean_absolute_difference_as_percent_of_the_mean_size": 16.1, "mean_absolute_difference_in_changes_between_members_as_percent_of_their_mean_size": 28.2}, "r²SCAN against rev-vdW-DF2": {"on_each_member's_sign": {"agree": 3, "disagree": 0}, "on_each_pair's_order": {"agree": 2, "disagree": 0, "too_close_to_tell": 1}, "mean_difference": 0.373, "mean_absolute_difference_as_percent_of_the_mean_size": 14.2, "mean_absolute_difference_in_changes_between_members_as_percent_of_their_mean_size": 1.6}}}]}